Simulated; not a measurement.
{"formula": "La2Ge3", "space_group": "P-1", "property": "electric field gradients and quadrupole couplings", "method": {"name": "r²SCAN", "program": "dft", "known_error": "In our tests on 74 crystals, 83 quadrupole couplings of various elements lay typically 10% from the measured ones, and within 25% four times in five, though small ones can be far off."}, "notes": ["The gradients are for atoms at rest. Vzz is the tensor's principal value of largest size. A coupling is the size of eQVzz/h, for the isotope's tabulated quadrupole moment Q (Stone, IAEA, INDC(NDS)-0833, 2021). A site's number counts its element's sites in the structure's order."], "caution": "Some of these results are doubtful; see the notes after them.", "structure": {"cell": {"a": 6.12, "b": 8.483, "c": 10.577, "alpha": 108.82, "beta": 96.87, "gamma": 99.42}, "sites": [["La", "2i", 0.0427, 0.2446, 0.4533], ["La", "2i", 0.1379, 0.2438, 0.8717], ["La", "2i", 0.3202, 0.5449, 0.2452], ["La", "2i", 0.4337, 0.0738, 0.1679], ["Ge", "2i", 0.0624, 0.8307, 0.875], ["Ge", "2i", 0.1885, 0.5537, 0.7276], ["Ge", "2i", 0.2399, 0.9143, 0.3724], ["Ge", "2i", 0.3316, 0.6702, 0.9859], ["Ge", "2i", 0.349, 0.0897, 0.6262], ["Ge", "2i", 0.4307, 0.6336, 0.5599]], "relaxed_in": "r²SCAN", "starting_structure": "a guess, made by putting other elements into another crystal's structure, and relaxing or resizing it with learned potentials"}, "values": {"sites": {"La1": {"Vzz_1e21_V_per_m2": -3.29, "asymmetry": 0.34, "Vzz_axis": "at 59° to its shortest bond (to Ge)", "isotope": "139La", "quadrupole_coupling_size_MHz": 16.4, "highest_NQR_line_MHz": 3.47}, "La2": {"Vzz_1e21_V_per_m2": -4.89, "asymmetry": 0.79, "Vzz_axis": "at 47° to its shortest bond (to Ge)", "isotope": "139La", "quadrupole_coupling_size_MHz": 24.3, "highest_NQR_line_MHz": 4.87}, "La3": {"Vzz_1e21_V_per_m2": -2.53, "asymmetry": 0.55, "Vzz_axis": "at 31° to its shortest bond (to Ge)", "isotope": "139La", "quadrupole_coupling_size_MHz": 12.6, "highest_NQR_line_MHz": 2.62}, "La4": {"Vzz_1e21_V_per_m2": 1.64, "asymmetry": 0.49, "Vzz_axis": "at 33° to its shortest bond (to Ge)", "isotope": "139La", "quadrupole_coupling_size_MHz": 8.18, "highest_NQR_line_MHz": 1.71}, "Ge1": {"Vzz_1e21_V_per_m2": -13.3, "asymmetry": 0.83, "isotope": "73Ge", "quadrupole_coupling_size_MHz": 63.2, "highest_NQR_line_MHz": 9.93}, "Ge2": {"Vzz_1e21_V_per_m2": -5.94, "asymmetry": 0.95, "isotope": "73Ge", "quadrupole_coupling_size_MHz": 28.1, "highest_NQR_line_MHz": 4.33}, "Ge3": {"Vzz_1e21_V_per_m2": -8.56, "asymmetry": 0.18, "isotope": "73Ge", "quadrupole_coupling_size_MHz": 40.6, "highest_NQR_line_MHz": 6.75}, "Ge4": {"Vzz_1e21_V_per_m2": -11.4, "asymmetry": 0.46, "isotope": "73Ge", "quadrupole_coupling_size_MHz": 54.2, "highest_NQR_line_MHz": 8.89}, "Ge5": {"Vzz_1e21_V_per_m2": -8.16, "asymmetry": 0.33, "isotope": "73Ge", "quadrupole_coupling_size_MHz": 38.7, "highest_NQR_line_MHz": 6.39}, "Ge6": {"Vzz_1e21_V_per_m2": -12.5, "asymmetry": 0.64, "isotope": "73Ge", "quadrupole_coupling_size_MHz": 59.2, "highest_NQR_line_MHz": 9.53}}}, "ground_state": {"method": "r²SCAN", "program": "dft", "energy_above_hull_meV_per_atom": 14, "magnetic_order": "none"}, "notes_on_the_results": {"notes": ["At Ge1, Ge2, Ge3, Ge4, Ge5 and Ge6, a coarser mesh of k-points may change the gradient by up to a quarter, or by 0.04 × 10²¹ V/m² where it is small.", "Where the asymmetry is near 1, Vzz's sign and axis say little.", "The remaining notes are on the crystal's structure and ground state.", "Learned potentials relaxed some other structures of this formula and put them higher, and DFT didn't calculate them, so one may still be lower."]}, "run_times": {"this_property": ["r²SCAN single point with electric field gradients, 2 runs (20 atoms): 82 s (200 k-points) and 2.1 min (420 k-points) on 16 vCPUs (Intel Xeon)."]}}